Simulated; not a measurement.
{"formula": "ZnMn2O4", "space_group": "I4_1/amd", "property": "the optical frequencies, with the atoms that move in each", "method": {"name": "lattice dynamics at Γ, starting from the crystal as relaxed in RPBE", "program": "our DFT code", "run_in": "RPBE", "as_run": ["Our DFT code calculated the vibrations at Γ by perturbation theory in RPBE, for the relaxed crystal, in its magnetic order and averaged over that order's domains."], "in_general": "The harmonic frequencies at the zone centre of the primitive cell are calculated in the ground state's own method and magnetic order, for a metal or an insulator. They leave out the longitudinal shift, anharmonicity and the rest of the zone, so they can't show that a crystal is stable. Against 15 or more crystals' measurements, r²SCAN's and HSE06's highest frequency was typically 2 or 3% off, more if soft. Our DFT code gives the force constants, or VASP the forces on displaced atoms, from which our own scripts take them. The scripts impose the crystal's symmetry and the acoustic sum rule, and find the modes."}, "notes": ["Our DFT code calculated the vibrations at Γ by perturbation theory in RPBE, for the relaxed crystal, in its magnetic order and averaged over that order's domains."], "structure": {"origin_choice": 2, "cell": {"a": 5.775, "c": 9.697}, "sites": [["Zn", "4a", 0, 0.75, 0.125], ["Mn", "8d", 0, 0, 0.5], ["O", "16h", 0, 0.026, 0.2527]], "relaxed_in": "RPBE", "starting_structure": "a measured one from the Crystallography Open Database"}, "values": {"lowest_optical_vibration_at_Γ_in_cm⁻¹": 114, "highest_vibration_at_Γ_without_the_longitudinal_shift_in_cm⁻¹": 622}, "notes_on_the_results": {"notes": ["Optical vibrations at Γ in cm⁻¹, each with the element that has the largest share of its kinetic energy: 114 (×2, 77% Mn), 134 (×2, 66% Mn), 144 (49% Zn), 147 (93% Mn), 150 (81% Zn), 152 (×2, 89% Zn), 202 (×2, 53% O), 213 (86% Mn), 234 (73% O), 250 (92% Mn), 251 (×2, 91% O), 265 (100% O), 304 (82% O), 311 (×2, 64% O), 340 (57% Mn), 341 (69% Mn), 381 (100% O), 392 (100% O), 400 (64% O), 440 (86% O), 444 (×2, 98% O), 458 (×2, 67% O), 484 (92% O), 550 (×2, 100% O), 558 (79% O), 562 (×2, 69% O), 586 (99% O), 610 (86% O), 622 (100% O). In a polar crystal these are the transverse frequencies.", "Each element's frequency in cm⁻¹, if one of its atoms moved in every primitive cell, all in step, with the other atoms held, as a root mean square over sites and directions: Zn 177, Mn 280 and O 426. The root mean square of all the frequencies at Γ, with the three acoustic ones as zero, is 361 cm⁻¹."]}, "run_times": {"this_calculation": ["Our DFT code, RPBE DFPT Γ-point phonons with their ground state (14 atoms, 128 k-points, spin-polarised): 4.5 min on 16 vCPUs (AMD EPYC)."]}}